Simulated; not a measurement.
{"formula": "Rh3PtSi2", "space_group": "Pmc2_1", "property": "Bader charges", "method": {"name": "r²SCAN, with Bader's analysis of the density", "program": "our DFT code", "known_error": "In our tests on over 100 crystals, our DFT code's and VASP's mean charges of an element differed by 0.01 e in the median, and by about 0.3 e at most, in perchlorates, where our DFT code's match a calculation with all the electrons."}, "notes": ["Sites are numbered by element in the order of the structure's list, and are given only where an element's atoms differ by 0.05 e or more.", "A Bader charge is not an oxidation state: in a salt it's usually smaller, and in an alloy it also counts how the atoms share the space.", "Our own script averages the atoms' charges, and gives any maximum of the density on a bond between two like atoms of a non-metal or metalloid to those atoms.", "Electrons between the atoms, as in an electride, count as an atom's unless the density has a maximum there.", "The values leave out spin–orbit coupling."], "values": {"mean_charges_e": {"Rh": -0.54, "Pt": -0.63, "Si": 1.13}, "charges_of_unlike_sites_e": {"Rh1": -0.31, "Rh2": -0.57, "Rh3": -0.75, "Si1": 1.17, "Si2": 1.09}, "mean_basin_volumes_Å3": {"Rh": 15.2, "Pt": 17.3, "Si": 9.0}}, "structure": {"cell": {"a": 3.919, "b": 7.289, "c": 5.673}, "sites": [["Rh", "2a", 0, 0.0618, 0], ["Rh", "2a", 0, 0.3231, 0.3774], ["Rh", "2b", 0.5, 0.1818, 0.6817], ["Pt", "2b", 0.5, 0.4295, 0.0589], ["Si", "2a", 0, 0.3549, 0.7951], ["Si", "2b", 0.5, 0.1322, 0.2711]], "relaxed_in": "r²SCAN", "starting_structure": "a calculated one from the Alexandria database"}, "ground_state": {"method": "r²SCAN", "program": "our DFT code", "energy_above_hull_meV_per_atom": 76, "magnetic_order": "none"}, "run_times": {"this_property": ["Our DFT code, r²SCAN single point with Bader charges (12 atoms, 540 k-points): 2.6 min on 4 vCPUs (Intel Xeon)."]}}